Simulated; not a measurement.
{"formula": "Y5Co2Au", "space_group": "I4/mcm", "property": "Bader charges", "method": {"name": "r²SCAN, with Bader's analysis of the density", "program": "our DFT code", "known_error": "In our tests on over 100 crystals, our DFT code's and VASP's mean charges of an element differed by 0.01 e in the median, and by about 0.3 e at most, in perchlorates, where our DFT code's match a calculation with all the electrons."}, "notes": ["Sites are numbered by element in the order of the structure's list, and are given only where an element's atoms differ by 0.05 e or more.", "A Bader charge is not an oxidation state: in a salt it's usually smaller, and in an alloy it also counts how the atoms share the space.", "Our own script averages the atoms' charges, and gives any maximum of the density on a bond between two like atoms of a non-metal or metalloid to those atoms.", "Electrons between the atoms, as in an electride, count as an atom's unless the density has a maximum there.", "The values leave out spin–orbit coupling.", "The remaining notes are on the crystal's structure and ground state.", "r²SCAN puts the magnetic metals Cr, Fe and Co too low in energy beside many of their compounds, so one that has been made can seem unstable, most of all where that element is among its competing phases.", "r²SCAN can give a metal moments that are too large, or that the real one lacks, and can choose the wrong order."], "caution": "The crystal's structure or ground state is in some doubt; see the notes after the results.", "values": {"mean_charges_e": {"Y": 1.36, "Co": -1.98, "Au": -2.85}, "charges_of_unlike_sites_e": {"Y1": 1.24, "Y2": 1.39}, "mean_basin_volumes_Å3": {"Y": 18.9, "Co": 26.9, "Au": 42.3}}, "structure": {"cell": {"a": 7.314, "c": 14.276}, "sites": [["Y", "4c", 0, 0, 0], ["Y", "16l", 0.1749, 0.6749, 0.1396], ["Co", "8h", 0.3926, 0.8926, 0], ["Au", "4a", 0, 0, 0.25]], "relaxed_in": "r²SCAN", "starting_structure": "a calculated one from the Alexandria database"}, "ground_state": {"method": "r²SCAN", "program": "our DFT code", "energy_above_hull_meV_per_atom": 36, "magnetic_order": "antiferromagnetic"}, "notes_on_the_results": {"notes": ["The remaining notes are on the crystal's structure and ground state.", "In its magnetic order, a distortion strains the crystal by up to 0.2%, which is averaged out in the structure that is given."]}, "run_times": {"this_property": ["Our DFT code, r²SCAN single point with Bader charges, 2 runs (32 atoms, 128 k-points, spin-polarised): 2.4 to 5.4 min each on 16 vCPUs (AMD EPYC)."]}}